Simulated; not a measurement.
{"formula": "La3PdIn12", "space_group": "P4/mmm", "property": "optical response and colour of a metal", "method": {"name": "r²SCAN", "program": "dft", "known_error": "In our tests on 21 metals, its reflectance near 633 nm missed the measured one by 4 percentage points in the median, but by 19 to 28 in copper, TiN and AuAl₂, and in an earlier test by 38 in VN."}, "notes": ["The spectrum is that of independent particles, without local fields or spin–orbit coupling. The free electrons' damping isn't calculated, but taken as 0.1 eV. The transitions between bands are smeared by 0.1 eV, and their lifetimes, which would smooth peaks and dips, are left out.", "A reflectance is a flat surface's at normal incidence, and the colour is that of its mirror reflection in daylight. They and ε are means over polarisations. The film is free-standing and has that mean ε, and the sunlight is AM1.5G. The sphere is far smaller than the wavelength, and a value for a range is a mean over photon energy.", "r²SCAN misplaces the f levels of La, so the transitions from or to them are unreliable.", "The lowest plasmon is taken as the first energy at which ε₁ rises through zero with an ε₂ under 2, or under 5 if that zero is sharp. The strongest peak of energy loss can lie far higher. Over 8 eV ε₁ often grazes zero, so the plasmon can be many eV wide, and another zero could have counted. Its energy hasn't been tested against measurement."], "values": {"unscreened_plasma_energy_of_free_electrons_eV": 4.06, "least_unscreened_plasma_energy_over_polarisations_eV": 3.37, "polarisation_of_plasmon_and_onset": "across c", "lowest_plasmon_eV": 11.71, "interband_onset_eV": null, "reflectance_percent": {"450 nm": 65, "550 nm": 70, "633 nm": 73, "650 nm": 73}, "permittivity_at_633_nm": {"ε1": -18, "ε2": 23}, "interband_ε2": {"0.5 eV": 126, "0.75 eV": 66, "1 eV": 47, "1.25 eV": 47, "1.5 eV": 39, "2 eV": 21, "3 eV": 10, "5 eV": 6.7}, "plasmonic_quality_−ε1/ε2_at_633_nm": 0.78, "colour_CIELAB": {"L*": 87, "a*": 0, "b*": 5, "C*": 5}, "sunlight_absorbed_by_an_opaque_piece_percent": 28, "daylight_through_a_10_nm_film_percent": 21, "width_of_hyperbolic_range_eV": 0.0, "absorption_of_a_small_sphere_in_water_um2_per_um3": {"400 to 700 nm": 15, "700 to 1350 nm": 3.1}, "mean_interband_ε2_from_800_to_2500_nm": 58}, "structure": {"cell": {"a": 4.717, "c": 18.39}, "sites": [["La", "1a", 0, 0, 0], ["La", "2g", 0, 0, 0.265], ["Pd", "1b", 0, 0, 0.5], ["In", "1c", 0.5, 0.5, 0], ["In", "1d", 0.5, 0.5, 0.5], ["In", "2h", 0.5, 0.5, 0.2545], ["In", "4i", 0, 0.5, 0.1314], ["In", "4i", 0, 0.5, 0.3971]], "relaxed_in": "r²SCAN", "starting_structure": "a calculated one from the Alexandria database"}, "ground_state": {"method": "r²SCAN", "program": "dft", "energy_above_hull_meV_per_atom": 73, "magnetic_order": "none"}, "notes_on_the_results": {"notes": ["The free electrons' plasma energy is 4.06 eV (4.4 across c and 3.4 along c). The plasmon is given for light polarised across c, where the crystal conducts best. With the transitions between bands, the lowest plasmon lies at 11.71 eV, where that polarisation's ε₁ rises through zero and ε₂, with the free electrons' part, is 0.25.", "For light polarised across c, the ε₂ of the transitions between bands is already over 1 at 0.3 eV, the lowest energy that is looked at, so no onset is given. A clear window, in which it stays under 1 just above the plasmon, is looked for only where the plasmon lies under 5 eV.", "The absorption of a small sphere of it in water has no strong, clear peak between 0.5 and 5 eV, but rises to 78 μm² per μm³ by 5 eV. The sphere's plasmon needs ε₁ near −3.5 and a small ε₂."]}, "run_times": {"this_property": ["r²SCAN single point with independent-particle optics (16 atoms, 243 k-points, 260 bands, k·p interpolation between the k-points): 4.5 min on 4 vCPUs (Intel Xeon)."]}}